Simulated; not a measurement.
{"formula": "NiRhPtSn", "space_group": "F-43m", "property": "optical response and colour of a metal", "method": {"name": "r²SCAN", "program": "dft", "known_error": "In our tests on 21 metals, its reflectance near 633 nm missed the measured one by 4 percentage points in the median, but by 19 to 28 in copper, TiN and AuAl₂, and in an earlier test by 38 in VN."}, "notes": ["The spectrum is that of independent particles, without local fields or spin–orbit coupling. The free electrons' damping isn't calculated, but taken as 0.1 eV. The transitions between bands are smeared by 0.1 eV, and their lifetimes, which would smooth peaks and dips, are left out.", "A reflectance is a flat surface's at normal incidence, and the colour is that of its mirror reflection in daylight. They and ε are means over polarisations. The film is free-standing and has that mean ε, and the sunlight is AM1.5G. The sphere is far smaller than the wavelength, and a value for a range is a mean over photon energy. The dip is the lowest clear local minimum from 390 to 750 nm, and its place is only rough.", "These are the figures of the magnetic order that is given, and can change much with that order. The plasma energy and colour can be far off if the moments are false.", "The lowest plasmon is taken as the first energy at which ε₁ rises through zero with an ε₂ under 2, or under 5 if that zero is sharp. The strongest peak of energy loss can lie far higher. Over 8 eV ε₁ often grazes zero, so the plasmon can be many eV wide, and another zero could have counted. Its energy hasn't been tested against measurement.", "The remaining notes are on the crystal's structure and ground state.", "r²SCAN can give a metal moments that are too large, or that the real one lacks, and can choose the wrong order."], "caution": "The crystal's structure or ground state is in some doubt; see the notes after the results.", "values": {"unscreened_plasma_energy_of_free_electrons_eV": 4.19, "lowest_plasmon_eV": 18.8, "interband_onset_eV": null, "reflectance_percent": {"450 nm": 46, "550 nm": 50, "633 nm": 46, "650 nm": 44}, "permittivity_at_633_nm": {"ε1": 6.5, "ε2": 17}, "dip_in_reflectance": {"wavelength_nm": 670, "reflectance_percent": 43}, "interband_ε2": {"0.5 eV": 55, "0.75 eV": 40, "1 eV": 28, "1.25 eV": 23, "1.5 eV": 16, "2 eV": 18, "3 eV": 12, "5 eV": 7.6}, "colour_CIELAB": {"L*": 76, "a*": -5, "b*": 3, "C*": 6}, "sunlight_absorbed_by_an_opaque_piece_percent": 45, "daylight_through_a_10_nm_film_percent": 25, "absorption_of_a_small_sphere_in_water_um2_per_um3": {"400 to 700 nm": 16, "700 to 1350 nm": 7.3}, "mean_interband_ε2_from_800_to_2500_nm": 31}, "structure": {"cell": {"a": 6.198}, "sites": [["Ni", "4a", 0, 0, 0], ["Rh", "4c", 0.25, 0.25, 0.25], ["Pt", "4d", 0.75, 0.75, 0.75], ["Sn", "4b", 0.5, 0.5, 0.5]], "relaxed_in": "r²SCAN", "starting_structure": "a calculated one from the Alexandria database"}, "ground_state": {"method": "r²SCAN", "program": "dft", "energy_above_hull_meV_per_atom": 87, "magnetic_order": "ferromagnetic", "kind_of_order_is_decided_in_this_method": false}, "notes_on_the_results": {"notes": ["The mean ε₁ first rises through zero at 1.66 eV, but with an ε₂ of 14 that is too damped to count as a plasmon. The lowest zero that is sharp, or has little loss, is the plasmon at 18.80 eV.", "Up to 8 eV, the mean ε₂ of the transitions between bands has local peaks of 18 at 2.2 eV and 8.0 at 6.6 eV. It is already over 1 at 0.3 eV, the lowest energy that is looked at, so no onset is given. A clear window, in which it stays under 1 just above the plasmon, is looked for only where the plasmon lies under 5 eV.", "Between 0.5 and 5 eV, a small sphere of it in water absorbs with its most prominent peak at 1.69 eV, where its cross-section for each volume is 12 μm² per μm³ and ε is 0.68 + 14i. By 5 eV that cross-section has risen further, to 52. The sphere's plasmon needs ε₁ near −3.5 and a small ε₂.", "The remaining notes are on the crystal's structure and ground state.", "The magnetic order is undecided, since the lowest states are too close to rank with confidence."]}, "run_times": {"this_property": ["r²SCAN single point with independent-particle optics (4 atoms, 16×16×16 k-mesh, 70 bands, k·p interpolation between the k-points, spin-polarised): 1.9 min on 4 vCPUs (AMD EPYC)."]}}